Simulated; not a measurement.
{"formula": "C7H8ClN3O4S2", "space_group": "P2_1", "property": "relaxed structure and formation energy", "method": {"name": "r²SCAN+rVV10", "program": "dft", "known_error": "On molecular and organic crystals with hydrogen in our tests, none with a Hubbard U, it put 14 formation energies 0.1 eV per atom below their measured enthalpies, and made volumes 5% too small, on average. Its competing phases and elements may have used any of our builds. Put on one zero, their energies agreed within 0.13 meV per atom in nine of ten, but about one magnetic run in fifty ended in another state."}, "notes": ["The hull is built from a list of measured and predicted phases of these elements, in the same method. Most of those were relaxed by a learned potential and then loosely by DFT, which in a few left the potential's cell as it was.", "The formation energy leaves out zero-point energy, which matters with so much hydrogen, and in our tests those of compounds rich in N–H bonds lay 0.06 to 0.19 eV per atom below their measured enthalpies.", "The cohesive energy is relative to free atoms, and not to free molecules.", "An organic compound can lie far above the hull and still keep, since its bonds change only over high barriers.", "The groups are judged by their atoms' distances, and leave out bonds to metals.", "A label such as C1 counts that element's sites, in the structure's order.", "The formation energy is relative to graphite, H₂ molecules, O₂ molecules, N₂ molecules, orthorhombic S₈ and Cl₂ molecules.", "Our list of phases has no other structure of this formula, so none was compared.", "In a crystal of molecules, the gap in r²SCAN+rVV10 was typically 35 to 45% narrower than by G₀W₀ in our tests."], "structure": {"cell": {"a": 7.219, "b": 8.475, "c": 9.9, "beta": 111.1}, "sites": [["C", "2a", 0.0091, 0, 0.0811], ["C", "2a", 0.0001, 0.5268, 0.5432], ["C", "2a", 0.068, 0.9951, 0.3426], ["C", "2a", 0.1164, 0.9932, 0.5976], ["C", "2a", 0.2635, 0.9343, 0.3809], ["C", "2a", 0.3101, 0.9323, 0.6345], ["C", "2a", 0.382, 0.9061, 0.5237], ["H", "2a", 0.0286, 0.381, 0.9626], ["H", "2a", 0.0707, 0.5839, 0.0031], ["H", "2a", 0.1482, 0.5733, 0.568], ["H", "2a", 0.1819, 0.5787, 0.8128], ["H", "2a", 0.2666, 0.1368, 0.1496], ["H", "2a", 0.385, 0.0371, 0.9624], ["H", "2a", 0.4437, 0.6206, 0.1023], ["H", "2a", 0.4679, 0.3628, 0.45], ["O", "2a", 0.2952, 0.7422, 0.1853], ["O", "2a", 0.3491, 0.3381, 0.1974], ["O", "2a", 0.3586, 0.7581, 0.8624], ["O", "2a", 0.4406, 0.4419, 0.7128], ["N", "2a", 0.0492, 0.5257, 0.7949], ["N", "2a", 0.2221, 0.0231, 0.1169], ["N", "2a", 0.4952, 0.0214, 0.9225], ["S", "2a", 0.3539, 0.8988, 0.2426], ["S", "2a", 0.4604, 0.8772, 0.8114], ["Cl", "2a", 0.014, 0.0283, 0.7279]], "relaxed_in": "r²SCAN+rVV10", "before_relaxation": {"source": "a measured one from the Crystallography Open Database", "space_group": "P2_1", "cell": {"a": 7.329, "b": 8.503, "c": 9.947, "beta": 111.29}, "sites": [["C", "2a", 0.0054, 0, 0.0824], ["C", "2a", 0.0072, 0.516, 0.544], ["C", "2a", 0.062, 0.9893, 0.3424], ["C", "2a", 0.1085, 0.9827, 0.5966], ["C", "2a", 0.2557, 0.9316, 0.3806], ["C", "2a", 0.3021, 0.9262, 0.6339], ["C", "2a", 0.3738, 0.9032, 0.5235], ["H", "2a", 0.0302, 0.3801, 0.9575], ["H", "2a", 0.0778, 0.5781, 0.0055], ["H", "2a", 0.1554, 0.5578, 0.5682], ["H", "2a", 0.1893, 0.571, 0.8136], ["H", "2a", 0.268, 0.1376, 0.1484], ["H", "2a", 0.38, 0.0387, 0.9604], ["H", "2a", 0.4473, 0.6168, 0.1108], ["H", "2a", 0.4794, 0.3579, 0.4513], ["O", "2a", 0.2947, 0.7461, 0.1852], ["O", "2a", 0.3581, 0.3411, 0.197], ["O", "2a", 0.3581, 0.7591, 0.8649], ["O", "2a", 0.452, 0.4489, 0.7098], ["N", "2a", 0.054, 0.5224, 0.795], ["N", "2a", 0.2156, 0.0257, 0.1197], ["N", "2a", 0.4828, 0.0257, 0.9152], ["S", "2a", 0.347, 0.9016, 0.2434], ["S", "2a", 0.4538, 0.8771, 0.811], ["Cl", "2a", 0.006, 0.0118, 0.7258]]}}, "values": {"formation_energy_eV_per_atom": -0.334, "energy_above_hull_meV_per_atom": 282, "cohesive_energy_eV_per_atom": 4.57, "band_gap_eV": 3.49, "gap_is_direct": false, "least_direct_gap_eV": 3.5, "density_g_per_cm3": 1.75, "volume_Å3_per_atom": 11.3, "magnetic_order": "none", "covalent_groups_of_non_metals_per_formula_unit": {"C7H8ClN3O4S2": 1}, "dimensions_of_bonding": 0, "is_polar": true, "nearest_neighbours_Å": {"H–N": 1.01, "C–H": 1.08, "C–N": 1.34, "C–C": 1.37, "O–S": 1.43, "C–Cl": 1.73}, "neighbours": {"C1": "2 H at 1.09 Å (108° apart) and 2 N at 1.45 and 1.46 Å (N–C–N 112°)", "C2 and C7": "1 H at 1.08 Å and 2 C at 1.37 to 1.41 Å (C–C–C 121°)", "C3": "1 N at 1.34 Å and 2 C at 1.41 and 1.42 Å", "C4": "2 C at 1.37 and 1.41 Å (122° apart) and 1 Cl at 1.73 Å", "C5 and C6": "2 C at 1.38 to 1.42 Å (118 to 122° apart) and 1 S at 1.74 to 1.76 Å", "H1, H2, H3 and H8": "1 C at 1.08 to 1.09 Å", "H4, H5 and H7": "1 N at 1.01 to 1.03 Å, facing 1 O at 1.81 to 1.93 Å (N–H···O 153 to 176°)", "H6": "1 N at 1.02 Å, facing 1 N at 2.24 Å (N–H···N 159°)", "O1, O2, O3 and O4": "1 S at 1.43 to 1.45 Å", "N1": "1 H at 1.01 Å and 2 C at 1.34 and 1.45 Å (C–N–C 124°)", "N2": "1 H at 1.03 Å, 1 C at 1.46 Å and 1 S at 1.65 Å (C–N–S 112°)", "N3": "2 H at 1.02 Å (117° apart) and 1 S at 1.60 Å", "S1 and S2": "2 O at 1.43 to 1.45 Å (118 to 119° apart), 1 N at 1.60 to 1.65 Å and 1 C at 1.74 to 1.76 Å", "Cl": "1 C at 1.73 Å"}, "lowest_mixture_of_other_formulas": [{"formula": "NH4Cl", "space_group": "P-43m", "share_of_atoms": 0.24, "formation_energy_eV_per_atom": -0.706, "structure_is_from": "the Materials Project"}, {"formula": "C3H3O3N3", "space_group": "C2/c", "share_of_atoms": 0.24, "formation_energy_eV_per_atom": -0.711, "structure_is_from": "the Materials Project"}, {"formula": "NH4HCO3", "space_group": "Pccn", "share_of_atoms": 0.2, "formation_energy_eV_per_atom": -0.965, "structure_is_from": "the Materials Project"}, {"formula": "C", "share_of_atoms": 0.18}, {"formula": "S", "share_of_atoms": 0.08}, {"formula": "CO2", "space_group": "Pa-3", "share_of_atoms": 0.06, "formation_energy_eV_per_atom": -1.384, "structure_is_from": "the Materials Project"}], "energy_above_that_mixture_meV_per_atom": 282}, "measured": ["Measured at 100 K: a = 7.329 Å, b = 8.503 Å, c = 9.947 Å and β = 111.29° (Wojnarska et al., Acta Crystallographica B, 2021; COD 2108892). The relaxed volume is 2.2% smaller. In the measured cell, the relaxed fractional coordinates put every atom within 0.13 Å of its measured place."], "notes_on_the_results": {"notes": ["DFT reaches this structure both by itself and after a learned potential has taken the relaxation's first steps. No distortion of lower symmetry was looked for, except any that an order of spins or orbitals brings, so the crystal may be unstable against one.", "The strongest bonds, judged by their lengths, form separate C₇H₈O₄N₃S₂Cl groups, and the shortest contact between those is H–O at 1.81 Å. Between atoms other than H it is O–N at 2.84 Å.", "No moments survive from a start with parallel spins.", "The band gap is indirect, from a point near k = (0.44, 0, −0.33) to Γ. The least direct gap lies at a point near k = (0.28, 0, −0.17). Here k is in the reciprocal axes of the conventional cell."]}, "run_times": {"relaxation_and_ground_state": ["The learned potential PET-MAD, first guess at the structure, which DFT may not use (50 atoms): 29 s on 4 vCPUs (AMD EPYC).", "r²SCAN+rVV10 single point, 2 runs (50 atoms, 20 k-points, spin-polarised): 12 to 25 s each on 16 vCPUs.", "r²SCAN+rVV10 relaxation, 4 runs (50 atoms): from 13 s (12 k-points, 8 steps) to 59 s (20 k-points, 13 steps) on 16 vCPUs, summing to 2.1 min.", "r²SCAN+rVV10 single point with band energies, 2 runs (50 atoms, 20 k-points): 53 s (bands at 35 k-points) and 61 s (bands at 88 k-points) on 16 vCPUs (Intel Xeon).", "Together these used 77 vCPU-minutes."]}}